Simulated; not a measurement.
{"formula": "CaMgGe", "space_group": "Pnma", "property": "point defect", "of": {"defect": "Li on Mg's site"}, "method": {"name": "HSE06 supercell at one k-point, with the atoms held where r²SCAN left them after a search in PBEsol, and corrected for its size", "program": "VASP 6.6.1, with our DFT code for the band gap and the permittivities, and pydefect 0.10.1 for the correction", "known_error": "Only two deep acceptors' levels were checked, which were 0.06 and 0.13 eV deeper than measured."}, "notes": ["Only the nearest neighbours are listed, so longer bonds may be left out.", "A shallow level's depth isn't the hybrid's own, since the model takes its mass and permittivity from the study in r²SCAN."], "caution": "Some of these results are doubtful; see the notes after them.", "values": {"host_band_gap_eV": 0.29, "stable_charges": [0, -1], "transition_levels": [{"charges": "0/-1", "above_valence_band_eV": 0.0, "below_conduction_band_eV": 0.29, "kind": "shallow acceptor"}]}, "structure": {"cell": {"a": 7.5, "b": 4.439, "c": 8.33}, "sites": [["Ca", "4c", 0.0197, 0.25, 0.1805], ["Mg", "4c", 0.1428, 0.25, 0.5634], ["Ge", "4c", 0.2691, 0.25, 0.8856]], "relaxed_in": "r²SCAN", "starting_structure": "a calculated one from the Materials Project"}, "ground_state": {"method": "r²SCAN", "program": "our DFT code", "energy_above_hull_meV_per_atom": 0, "magnetic_order": "none"}, "notes_on_the_results": {"notes": ["Charges from +1 to −1 were calculated, in a supercell of 48 atoms whose images lie 11.2 Å apart. There, at one mean-value k-point, away from Γ, VASP relaxed six defect structures with PBEsol, and then, with r²SCAN, the best at each charge that the defect held. A relaxation stops, often at its first step in the second functional, once it is predicted to gain under 4 meV more in the first or 8 meV in the second, and that gain is counted. One that runs out of steps may have up to 50 meV left. The size correction (after Kumagai and Oba) uses a static permittivity of 24 to 28 by axis, from our DFT code's perturbation theory with r²SCAN. That functional gives this crystal a direct gap of only 0.28 eV, so the permittivity is a rough one, from a coarse k-mesh that avoids the points of high symmetry.", "VASP then ran HSE06 on two of the defect's structures and on the perfect cell, with the atoms held. Those are the states that were stable in r²SCAN or might become so, and the hybrid hasn't tested any other charge. The valence-band top is the perfect cell's highest level, moved by r²SCAN's step from its k-point to the true top, and the gap of 0.3 eV is HSE06's by our DFT code.", "As the Fermi level rises through the gap, the defect's charge goes from 0 to −1. (0/−1) is shallow: no deeper state of its hole was found, and a hydrogen-like model with a calculated band mass of 0.3 free-electron masses binds it by under 0.01 eV. No positive state was found to be stable in the gap.", "Counting from the valence-band top, the study from r²SCAN's energies, in the same gap, has (0/−1) shallow, under 0.01 eV from the valence-band top by a hydrogen-like model.", "At a charge of −1, it has 4 Ge at 2.74 to 2.87 Å, 2 Mg at 3.20 to 3.24 Å and 3 Ca at 3.26 Å, where Mg had 4 Ge at 2.75 to 2.85 Å, 2 Mg at 3.26 Å and 3 Ca at 3.31 Å.", "In HSE06 some of the charge is in a band at a charge of 0, so that state is left out.", "These further numbers aren't settled. A state at a charge of 0 isn't counted, since some of the charge is in a band. If it is counted, then by HSE06's own states, at 0 and −1, (0/−1) lies 0.08 eV inside the valence band. The energy of so spread a hole depends on the cell. At its one k-point, the perfect crystal's highest filled level lies 0.35 eV below the valence-band top, and the hole gains up to 0.12 eV by exchange with itself.", "The remaining notes are on the crystal's structure and ground state.", "Learned potentials relaxed some other structures of this formula and put them higher, and DFT didn't calculate them, so one may still be lower.", "In r²SCAN, a gap as narrow as this crystal's is often half the real one, or less."]}, "run_times": {"this_property": ["Our DFT code, r²SCAN single point (12 atoms, 45 k-points): 7 s on 4 vCPUs (AMD EPYC).", "Our DFT code, HSE06 single point with band energies, 2 runs (12 atoms, 54 k-points, bands at 4 k-points): 96 s to 2.0 min each on 16 vCPUs (AMD EPYC).", "Our DFT code, r²SCAN single point with band energies (12 atoms, 72 k-points, bands at 4 k-points): 12 s on 4 vCPUs (AMD EPYC).", "Our DFT code, r²SCAN DFPT permittivity and Born charges with their ground state (12 atoms, 45 k-points): 3.3 min on 16 vCPUs (AMD EPYC).", "Our DFT code, r²SCAN DFPT Γ-point phonons with their ground state (12 atoms, 45 k-points): 9.2 min on 16 vCPUs (AMD EPYC).", "pydefect, finite-size charge corrections, 6 runs: 1 to 3 s each on 4 vCPUs, summing to 12 s.", "Its runs, timed or not, include those on the perfect crystal, and the semilocal search for the defect's structures."]}}